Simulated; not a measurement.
{"formula": "CaAg2GeS4", "space_group": "I222", "property": "relaxed structure and formation energy", "method": {"name": "r²SCAN", "program": "dft", "known_error": "On compounds other than oxides and halides in our tests, it missed measured formation enthalpies by 0.06 eV per atom and volumes by 1.6% on average. Its competing phases and elements may have used any of our builds. Put on one zero, their energies agreed within 0.13 meV per atom in nine of ten, but about one magnetic run in fifty ended in another state."}, "notes": ["A learned potential took the relaxation's first steps, and DFT finished it. No distortion of lower symmetry was looked for, except any that an order of spins or orbitals brings, so the crystal may be unstable against one.", "The hull is built from a list of measured and predicted phases of these elements, in the same method. Most of those were relaxed by a learned potential and then loosely by DFT, which in a few left the potential's cell as it was.", "In our tests the cohesive energies of 22 transition metals missed by 0.4 eV per atom on average, and a compound carries its elements' errors in proportion.", "The formation energy is relative to fcc Ag, fcc Ca, diamond Ge and orthorhombic S₈.", "Our list of phases has no other structure of this formula, so none was compared.", "r²SCAN puts Cu's and Ag's filled d levels too high, so such a compound's gap is typically 0.6 to 1.1 eV too narrow, and can close."], "caution": "Some of these results are doubtful; see the notes after them.", "values": {"formation_energy_eV_per_atom": -0.816, "energy_above_hull_meV_per_atom": 33, "cohesive_energy_eV_per_atom": 3.76, "band_gap_eV": 0.67, "gap_is_direct": false, "least_direct_gap_eV": 0.91, "density_g_per_cm3": 4.33, "volume_Å3_per_atom": 21.9, "magnetic_order": "none", "dimensions_of_bonding": 3, "is_polar": false, "nearest_neighbours_Å": {"Ge–S": 2.22, "Ag–S": 2.5, "Ca–S": 2.9}, "neighbours": {"Ag": "4 S (2 at 2.50 and 2 at 2.75 Å) and 1 Ag at 2.98 Å [AgS₄, with angles of 90, 93, 147 and 171°]", "Ca": "8 S (4 at 2.90 and 4 at 3.41 Å) [CaS₈ triangular dodecahedron]", "Ge": "4 S at 2.22 Å [GeS₄ tetrahedron]", "S": "1 Ge at 2.22 Å, 2 Ag at 2.50 and 2.75 Å and 2 Ca at 2.90 and 3.41 Å"}, "shortest_distances_of_other_pairs_Å": {"Ca–Ge": 3.57, "Ag–Ge": 3.73, "Ag–Ca": 3.88}, "lowest_mixture_of_other_formulas": [{"formula": "Ca2GeS4", "space_group": "Pnma", "share_of_atoms": 0.438, "formation_energy_eV_per_atom": -1.609, "structure_is_from": "the Materials Project"}, {"formula": "Ag10Ge3S11", "space_group": "P-1", "share_of_atoms": 0.429, "formation_energy_eV_per_atom": -0.268, "structure_is_by_analogy": true}, {"formula": "Ag8GeS6", "space_group": "Pna2_1", "share_of_atoms": 0.134, "formation_energy_eV_per_atom": -0.225, "structure_is_from": "the Materials Project"}], "energy_above_that_mixture_meV_per_atom": 33}, "structure": {"cell": {"a": 6.842, "b": 7.147, "c": 7.164}, "sites": [["Ag", "4g", 0, 0.2914, 0], ["Ca", "2b", 0.5, 0, 0], ["Ge", "2c", 0, 0, 0.5], ["S", "8k", 0.1866, 0.1817, 0.3225]], "relaxed_in": "r²SCAN", "before_relaxation": {"source": "a calculated one, made by putting other elements into a structure from the Materials Project or the Crystallography Open Database and relaxing it with the learned potential PET-OMat", "space_group": "I222", "cell": {"a": 6.781, "b": 7.143, "c": 7.523}, "sites": [["Ag", "4g", 0, 0.2931, 0], ["Ca", "2b", 0.5, 0, 0], ["Ge", "2c", 0, 0, 0.5], ["S", "8k", 0.1897, 0.1876, 0.3311]]}}, "notes_on_the_results": {"notes": ["With a gap as narrow as this crystal's, r²SCAN can put the wrong valley lowest, as it does in Ge.", "Through its 4 S, Ag shares edges with 4 Ca, and corners with 4 Ag (Ag–S–Ag 143°) and 4 Ge. Through its 8 S, Ca shares edges with 8 Ag and 2 Ge, and corners with 8 Ca and 4 Ge. Through its 4 S, Ge shares edges with 2 Ca, and corners with 8 Ag and 4 Ca.", "No moments survive from a start with parallel spins.", "The band gap is indirect, from the zone-boundary point k = (0, 0, 1) to Γ. The least direct gap lies at the zone-boundary point k = (0, 0, 1). Here k is in the reciprocal axes of the conventional cell."]}, "run_times": {"relaxation_and_ground_state": ["The learned potential PET-MAD, first guess at the structure, which DFT may not use (8 atoms): 16 s on 4 vCPUs (AMD EPYC).", "r²SCAN single point, 2 runs (8 atoms): 19 s (6×6×6 k-mesh) and 21 s (4×4×4 k-mesh, spin-polarised) on 4 vCPUs.", "r²SCAN relaxation (8 atoms, 108 k-points, 5 steps): 23 s on 4 vCPUs (Intel Xeon).", "r²SCAN single point with band energies, 3 runs (8 atoms, 5×5×5 k-mesh): from 16 s (bands at 15 k-points) to 24 s (bands at 16 k-points) on 4 vCPUs, summing to 61 s.", "Together these used 9.3 vCPU-minutes."]}}